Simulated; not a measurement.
{"formula": "Ca3Ge2Si2", "space_group": "C2/m", "property": "Bader charges", "method": {"name": "r²SCAN, with Bader's analysis of the density", "program": "our DFT code", "known_error": "In our tests on over 100 crystals, our DFT code's and VASP's mean charges of an element differed by 0.01 e in the median, and by about 0.3 e at most, in perchlorates, where our DFT code's match a calculation with all the electrons."}, "notes": ["Sites are numbered by element in the order of the structure's list, and are given only where an element's atoms differ by 0.05 e or more.", "A Bader charge is not an oxidation state: in a salt it's usually smaller, and in an alloy it also counts how the atoms share the space.", "Our own script averages the atoms' charges, and gives any maximum of the density on a bond between two like atoms of a non-metal or metalloid to those atoms.", "Electrons between the atoms, as in an electride, count as an atom's unless the density has a maximum there."], "structure": {"cell": {"a": 10.788, "b": 4.414, "c": 7.601, "beta": 116.36}, "sites": [["Ca", "2a", 0, 0, 0], ["Ca", "4i", 0.1785, 0, 0.633], ["Ge", "4i", 0.4749, 0, 0.6587], ["Si", "4i", 0.3015, 0, 0.0665]], "relaxed_in": "r²SCAN", "starting_structure": "a calculated one from the Alexandria database"}, "values": {"mean_charges_e": {"Ca": 1.36, "Ge": -1.26, "Si": -0.78}, "charges_of_unlike_sites_e": {"Ca1": 1.4, "Ca2": 1.34}, "mean_basin_volumes_Å3": {"Ca": 14.8, "Ge": 33.3, "Si": 25.7}}, "ground_state": {"method": "r²SCAN", "program": "our DFT code", "energy_above_hull_meV_per_atom": 40, "magnetic_order": "none"}, "run_times": {"this_property": ["Our DFT code, r²SCAN single point with Bader charges (7 atoms, 525 k-points): 22 s on 4 vCPUs (AMD EPYC)."]}}